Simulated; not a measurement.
{"formula": "Ti2V2O7", "space_group": "P1", "property": "refractive index and optical absorption", "method": {"name": "r²SCAN+U by independent particles, moved to HSE06's gap, without excitons, local fields, phonons or spin–orbit coupling", "program": "dft", "known_error": "We have no test on magnets, and in our tests on 54 other crystals with direct gaps over 1.2 eV, it missed the refractive index measured below the gap by 3% on average."}, "notes": ["In a magnet one shift for all transitions is crude, and those within an ion's own shell, which colour many such crystals, are missing.", "HSE06 can hold up moments and open a false gap in a compound that is really a metal, as many with one d electron or a mixed valence are.", "The onsets share the error of HSE06's gap. In our tests on seven magnetic oxides of Ti or V, HSE06's gap was 0.9 to 2.2 eV wider than the measured one.", "Coordinates of k are in the reciprocal axes of the conventional cell.", "The remaining notes are on the crystal's structure and ground state.", "In our tests on oxides, the gap in r²SCAN with a U missed measured ones by 0.5 eV on average, and was about as often too wide as too narrow.", "r²SCAN+U can choose the wrong magnetic order, or give one to a crystal that really has none.", "With a U, an order of the d orbitals can distort a crystal far more than it really does."], "caution": "The crystal's structure or ground state is in some doubt; see the notes after the results.", "values": {"refractive_index_at_long_wavelengths": 2.44, "electronic_permittivity": 5.97, "refractive_index_at_589_nm": 3.14, "refractive_index_at_589_nm_by_polarisation": {"at 47° from b": 2.19, "at 44° from a": 2.45, "at 31° from c": 4.34}, "birefringence_at_long_wavelengths": 0.896, "birefringence_at_589_nm": 2.15, "abbe_number": null, "onset_of_direct_absorption_at_1_per_μm_eV": 2.24, "onset_above_band_gap_eV": 0.19, "onset_of_direct_absorption_at_10_per_μm_eV": 2.3, "direct_absorption_at_589_nm_per_μm": 0, "efficiency_of_an_ideal_solar_cell_0.5_μm_thick_by_direct_absorption_percent": 15.9}, "structure": {"cell": {"a": 5.086, "b": 5.223, "c": 5.331, "alpha": 103.14, "beta": 103.51, "gamma": 92.72}, "sites": [["Ti", "1a", 0, 0, 0], ["Ti", "1a", 0.0188, 0.2503, 0.5436], ["V", "1a", 0.4654, 0.8149, 0.5677], ["V", "1a", 0.5639, 0.4347, 0.9595], ["O", "1a", 0.1564, 0.9667, 0.3453], ["O", "1a", 0.2721, 0.5358, 0.6795], ["O", "1a", 0.2752, 0.1013, 0.8558], ["O", "1a", 0.5174, 0.6393, 0.2585], ["O", "1a", 0.7404, 0.1508, 0.6942], ["O", "1a", 0.7805, 0.699, 0.8377], ["O", "1a", 0.8527, 0.2796, 0.2024]], "relaxed_in": "r²SCAN+U (U = 1.4 eV on Ti and 1 eV on V)", "starting_structure": "a calculated one from the Alexandria database"}, "ground_state": {"method": "r²SCAN+U", "program": "dft", "energy_above_hull_meV_per_atom": 86, "magnetic_order": "ferromagnetic", "kind_of_order_is_decided_in_this_method": false}, "notes_on_the_results": {"notes": ["Every transition is moved up by 1.06 eV, which makes the least direct gap 2.23 eV, as in HSE06. The band gap in HSE06 is 2.04 eV, and without a phonon or the flip of a spin nothing is absorbed between the two.", "The transition across r²SCAN+U's least direct gap, at a point near k = (0.15, 0.34, 0.13), is weak: its Kane energy 2|p|²/m is 0.03 eV, as a mean over polarisations. No transition at that point up to 3.0 eV higher has a mean Kane energy of 1 eV. But absorption is strong just above that gap, so the transition across the least direct gap doesn't describe the edge.", "Some polarisation reaches 1 per μm at 2.23 eV, and at 2.36 eV all of them do, a spread of 0.13 eV. The first polarisation lies at 28° from c and the last at 41° from b, 88° apart.", "Up to 9 eV, the mean ε₂, smoothed, has peaks of 12 at 2.6 eV and 1.7 at 4.0 eV.", "The mean index rises by 0.8166 from 656 to 486 nm, for an Abbe number of 2.6, which doesn't count, since the crystal absorbs at or near those wavelengths.", "Sunlight (AM1.5G) offers 13.6 mA/cm² above the band gap of 2.04 eV, of which a film 500 nm thick on a mirror, with no reflection at its front, absorbs 9.9 by direct transitions. With only the radiative loss of a perfect absorber with that gap, a film's efficiency would be 15.9%.", "The remaining notes are on the crystal's structure and ground state.", "The crystal's relaxation began in space group P-1 with 11 atoms in the primitive cell, and didn't keep that symmetry.", "The magnetic order is undecided, since the lowest states are too close to rank with confidence.", "The gap depends on the order: in r²SCAN+U and on the same k-points, another state, with opposed spins and no net moment, has a gap that is 0.15 eV wider."]}, "run_times": {"this_property": ["HSE06 single point with band energies (11 atoms, 60 k-points, bands at 10 k-points, spin-polarised): 69 s on 16 vCPUs (AMD EPYC).", "r²SCAN+U single point with independent-particle optics, 2 runs (11 atoms, 336 k-points, spin-polarised): 99 s (1 k-point for the optics, 35 empty bands) and 11 min (51 empty bands) on 16 vCPUs (AMD EPYC).", "Together these used 3.7 vCPU-hours."]}}